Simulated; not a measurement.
{"formula": "Tl2Te3", "space_group": "C2/c", "property": "surface energy and band edges", "of": {"face": "(1 0 0)", "termination": "half a plane of Te, with Tl at 1.36 Å beneath it as cut"}, "method": {"name": "r²SCAN+rVV10 on a slab, with HSE06 for the band edges that are marked so", "program": "dft", "known_error": "In our tests on ten faces, ionisation energies were on average 0.4 eV off in HSE06 and 0.8 in r²SCAN, and up to 1.1 and 1.7 too low (MgO), and seven faces' affinities 0.3 and 0.4 eV off on average, and up to 0.9 and 1.2; the surface energy is untested."}, "notes": ["The cut leaves half of one plane on each side, and a face that ends in a whole plane can have very different values.", "The slab is bare and stoichiometric. A learned potential (PET-OMat) chose its cut and starting positions, from which r²SCAN+rVV10 relaxed it, with its middle held. A reconstruction may have been missed.", "The remaining notes are on the crystal's structure and ground state.", "Without spin–orbit coupling, a narrow gap in r²SCAN+rVV10 of a compound of Sb, Te, Hg or Tl can be too wide as well as too narrow.", "With spin–orbit coupling a gap in r²SCAN+rVV10 is usually too narrow, so it needn't be nearer the real one than the gap without."], "caution": "The crystal's structure or ground state is in some doubt; see the notes after the results.", "structure": {"cell": {"a": 13.274, "b": 6.563, "c": 7.997, "beta": 106.7}, "sites": [["Tl", "8f", 0.107, 0.1559, 0.4493], ["Te", "4e", 0, 0.6389, 0.25], ["Te", "8f", 0.1822, 0.3557, 0.0786]], "relaxed_in": "r²SCAN+rVV10", "starting_structure": "a calculated one from the Materials Project", "slab": {"atoms": 40, "thickness_A": 25.4, "surface_cell": {"a": 6.56, "b": 8.0, "gamma": 90.0}}}, "values": {"surface_energy_J_per_m2": 0.37, "ionisation_energy_eV": 4.65, "electron_affinity_eV": 3.95, "ionisation_energy_hse06_eV": 4.76, "electron_affinity_hse06_eV": 3.85, "gap_at_face_eV": 0.7, "tensile_surface_stress_averaged_over_directions_N_per_m": 0.3, "outer_atoms_move_out_from_slab_middle_A": {"Te": -0.28}}, "ground_state": {"method": "r²SCAN+rVV10", "program": "dft", "energy_above_hull_meV_per_atom": 0, "magnetic_order": "none"}, "notes_on_the_results": {"notes": ["The cut breaks 11.4 Tl–Te (3.40 to 3.84 Å) and 3.8 Te–Te (3.02 Å) bonds per nm², besides 7.6 Tl–Te (4.00 Å) and 7.6 Tl–Tl (3.61 to 3.77 Å) contacts, for the two new faces together.", "The values leave out spin–orbit coupling, which takes the crystal's gap from 0.70 to 0.50 eV, and can move both band edges.", "Another cut of this face gives 0.37 J/m², as the mean of its two sides.", "The remaining notes are on the crystal's structure and ground state.", "Only estimates put some other structures of this formula higher, so one may still be lower. They rest partly on a stored DFT result in the DFT code's r²SCAN, shifted by a fit to the scale of the DFT code's r²SCAN+rVV10, and partly on a structure that a learned potential relaxed, and DFT didn't."]}, "run_times": {"this_property": ["The learned potential PET-OMat, first guess at the structure, which DFT may not use (10 atoms): 9 s on 4 vCPUs (AMD EPYC).", "The learned potential PET-OMat, screening and relaxations of candidate slabs, 3 runs (at most 128 atoms): from 73 s (1 face) to 4.8 min (15 faces) on 16 vCPUs, summing to 7.4 min.", "r²SCAN+rVV10 relaxation in a fixed cell, 12 runs (cell with vacuum): from 28 s (20 atoms, 12 k-points, 6 steps) to 2.1 min (60 atoms, 6 k-points, 7 steps) on 16 vCPUs (AMD EPYC), summing to 14 min.", "r²SCAN+rVV10 single point, 25 runs: from 10 s (20 atoms, 9 k-points, cell with vacuum) to 80 s (60 atoms, 12 k-points, cell with vacuum) on 16 vCPUs (AMD EPYC), summing to 13 min.", "r²SCAN+rVV10 single point (10 atoms, 100 k-points): 25 s on 4 vCPUs (AMD EPYC).", "r²SCAN+rVV10 single point with band energies, 6 runs (cell with vacuum): from 62 s (30 atoms, 20 k-points, bands at 20 k-points) to 2.6 min (60 atoms, 12 k-points, bands at 17 k-points) on 16 vCPUs (AMD EPYC), summing to 9.5 min.", "r²SCAN+rVV10 single point with band energies, 2 runs (10 atoms, bands at 1 k-point): 13 s (48 k-points) and 22 s (75 k-points) on 4 vCPUs (AMD EPYC).", "HSE06 single point with band energies (10 atoms, 48 k-points, bands at 8 k-points): 29 s on 16 vCPUs (AMD EPYC).", "HSE06 single point, 6 runs (cell with vacuum): from 63 s (20 atoms, 9 k-points) to 3.6 min (40 atoms, 6 k-points) on 16 vCPUs (AMD EPYC), summing to 14 min.", "Together these used 16 vCPU-hours.", "These runs were for 6 cuts of its faces together."]}}